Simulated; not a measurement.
{"formula": "Al2Si2O7", "space_group": "C2/c", "property": "point defect", "of": {"defect": "Mg on Al's site"}, "method": {"name": "DD-RSH-CAM supercell at one k-point, with the atoms held where r²SCAN left them after a search in PBEsol, and corrected for its size", "program": "VASP 6.6.1, with our DFT code for the band gap and the permittivities, and pydefect 0.10.1 for the correction", "known_error": "Four deep acceptors' levels were 0.4 to 1.2 eV deeper than measured."}, "notes": ["Charges from +1 to −1 were calculated, in a supercell of 88 atoms whose images lie 9.5 Å apart. There, at one mean-value k-point, away from Γ, VASP relaxed nine defect structures with PBEsol, and then, with r²SCAN, the best at each charge that the defect held. A relaxation stops, often at its first step in the second functional, once it is predicted to gain under 4 meV more in the first or 8 meV in the second, and that gain is counted. One that runs out of steps may have up to 50 meV left. The size correction (after Kumagai and Oba) uses a static permittivity of 5.7 to 7.1 by axis.", "Only the nearest neighbours are listed, so longer bonds may be left out.", "In our tests on nine oxides of Zn, Cd or main-group metals, DD-RSH-CAM's gap was always wider than the measured one, by 0.7 eV on average. So this gap may be too wide, and levels may lie nearer one edge or both than is given.", "The remaining notes are on the crystal's structure and ground state.", "The gap in r²SCAN is typically 20 to 30% too narrow, by our tests."], "caution": "Some of these results are doubtful; see the notes after them.", "values": {"host_band_gap_eV": 9.69, "stable_charges": [0, -1], "further_charges_may_be_stable": true, "transition_levels": [{"charges": "0/-1", "above_valence_band_eV": 3.26, "below_conduction_band_eV": 6.43}]}, "structure": {"cell": {"a": 6.91, "b": 7.656, "c": 9.4, "beta": 111.5}, "sites": [["Al", "8f", 0.1753, 0.0743, 0.4782], ["Si", "8f", 0.2386, 0.2533, 0.7953], ["O", "4e", 0, 0.6817, 0.25], ["O", "8f", 0.1078, 0.0901, 0.1055], ["O", "8f", 0.2144, 0.4209, 0.106], ["O", "8f", 0.2192, 0.2685, 0.366]], "relaxed_in": "r²SCAN", "starting_structure": "a calculated one from the Materials Project"}, "ground_state": {"method": "r²SCAN", "program": "our DFT code", "energy_above_hull_meV_per_atom": 8, "magnetic_order": "none"}, "notes_on_the_results": {"notes": ["VASP then ran DD-RSH-CAM on three of the defect's structures and on the perfect cell, with the atoms held. Those are the states that were stable in r²SCAN or might become so, and the hybrid hasn't tested any other charge. The valence-band top is the perfect cell's highest level, moved by r²SCAN's step from its k-point to the true top, and the gap of 9.7 eV is DD-RSH-CAM's by our DFT code. DD-RSH-CAM's share of exact exchange falls from 100% at short range to 37% at long range, which is the inverse of the crystal's electronic permittivity, and is half way between at 0.3 Å.", "As the Fermi level rises through the gap, the defect's charge goes from 0 to −1. (0/−1) lies 3.26 eV above the valence-band top and 6.43 eV below the conduction-band bottom. No positive state was found to be stable in the gap (but no starting structure put a second hole into the first one's distortion).", "Counting from the valence-band top, the study from r²SCAN's energies, in HSE06's gap of 7.2 eV, has (0/−1) at 2.30 eV. That puts (0/−1) 4.89 eV below HSE06's conduction-band bottom. That study's energy at a charge of 0 isn't plain r²SCAN's, whose self-interaction tends to spread a carrier. The trapped hole's energy is taken from its orbital, as calculated in the same structure without that carrier.", "At a charge of −1, it has 5 O at 1.86 to 2.03 Å, where Al had 5 O at 1.74 to 1.91 Å. At a charge of 0, with one unpaired electron and 87% of the atoms' spin on one O, it has 5 O at 1.92 to 1.99 Å, where Al had 5 O at 1.74 to 1.91 Å.", "At a charge of 0, DD-RSH-CAM leaves a force of 1.0 eV/Å, net of any in the perfect cell, on an atom, so that state might gain up to some tenths of an eV by relaxing. With self-interaction taken out, the study in r²SCAN traps a hole 2.30 eV from the valence-band top, at a charge of 0. Methods can differ by half an eV or more on such a carrier, even on one structure."]}, "run_times": {"this_property": ["Our DFT code, r²SCAN DFPT permittivity and Born charges with their ground state (22 atoms, 45 k-points, further k-points of its own for the field's response): 3 s on one H100 GPU.", "Our DFT code, RPA@r²SCAN dielectric matrix at one q-point with its ground state (22 atoms, 3 k-points, 965 empty bands, 150 eV screening cutoff): 20 s on 16 vCPUs (AMD EPYC).", "Our DFT code, DD-RSH-CAM single point (22 atoms, 30 k-points): 30 s on 16 vCPUs (AMD EPYC).", "Our DFT code, r²SCAN single point (22 atoms, 45 k-points): 8 s on 4 vCPUs (AMD EPYC).", "Our DFT code, HSE06 single point (22 atoms, 30 k-points): 32 s on 16 vCPUs (AMD EPYC).", "Our DFT code, r²SCAN single point with band energies (22 atoms, 108 k-points, bands at 4 k-points): 6 s on 16 vCPUs (AMD EPYC).", "Our DFT code, r²SCAN DFPT Γ-point phonons, permittivity and Born charges with their ground state (22 atoms, 45 k-points, further k-points of its own for the field's response): 4 s on one H100 GPU.", "pydefect, finite-size charge corrections, 17 runs: 2 to 3 s each on 4 vCPUs, summing to 40 s.", "Its runs, timed or not, include those on the perfect crystal, and the semilocal search for the defect's structures."]}}